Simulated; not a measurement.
{"what": "Modifying a surface, as before an etch: added F, on Ru(0001), with a quarter layer of O in hcp hollows (2×2)", "coverage": "16 F atoms in the cell, which is 15.9 per nm², or 1 for each (1×1) cell of the unreconstructed face", "series": "The coverage changes, through 4, 8, 12, 16 and 24 in the cell.", "method": "Plane-wave PAW DFT in our DFT code, with a smooth cutoff centred on 570 eV, a shifted 3×3 mesh, a dipole correction, and Gaussian smearing of 0.2 eV, extrapolated to zero. Slabs and gases were relaxed in r²SCAN+rVV10. RPBE and rev-vdW-DF2 are single points on the r²SCAN+rVV10 structures and lattice, and of those only rev-vdW-DF2 has dispersion. The cell keeps the untreated lattice, so a modified layer can be strained. Energies have no zero-point, thermal or spin–orbit terms, and none is a barrier. Each slab's energy had a search for lower electronic states, spin-polarised ones included. Each gas is the lowest of a few shapes, in each functional's own lowest spin, which needn't be the measured ground state.", "starting_surface": "Ru₆₄O₄, over 100.8 Å². The slab was cut from the bulk crystal, with 4 atomic layers. The lowest 2 are held at the bulk's places.", "search": "Basin hopping with short anneals, on the learned potentials PET-MAD-XS and PET-MAD-S (1.6), which have no spin, tried 18,056 structures, with the added atoms on the surface, in its bonds and beneath it. From the lowest, 200 more were tried on another learned potential. The lowest structures at a neighbouring coverage (after a further search) and with other added elements were also tried here, first on a learned potential. The structure shown was missed by this coverage's own search, and found by a further search from a neighbouring coverage's lowest. The surface's own atoms could move, but none was added or lost. A structure didn't count if a molecule had come off, if two like added atoms had bonded, if one lay among the held atoms, or if it stood over 6 Å above the starting top. DFT calculated 22 of them and relaxed 13, with PET-MAD-S choosing the optimiser's steps. DFT ranked them without spin, apart from the few that had a search for lower states, and then tried 11 of the others again with spin. The lowest in this cell needn't be the real surface's form, nor one that it can reach.", "known_errors": "This kind's check against measurements passed for structures, and missed for energies and levels. In r²SCAN+rVV10, 25 bond lengths of adatoms on metals, Si and Ge were off by a mean 1.3% (0.03 Å), and the commonest site was right in all 30 layers, though for I on Ni(100) the lowest structure was a rebuilt one, and not the measured overlayer. It overbound H, O, Cl and I on metals by a mean 12% of the bond to the free atom (0.41 eV in 14 cases, against a mark of 8%), and by 28% in the four with a halogen. On those 14, rev-vdW-DF2 erred by 12% and RPBE by 5%. They take the lowest calculated coverage, which can be below the measured one. In r²SCAN+rVV10, eight changes of a work function, ionisation energy or electron affinity were off by a mean 38% (0.51 eV, against a mark of 25%), and 11 of 12 measured signs were right. The largest error was 87% (2.6 eV), for O on diamond, where the search found a rebuilt layer that the real surface needn't have. Against nine measured enthalpies of reactions among main-group gases, the bare electronic energies were off by a mean 2% (0.16 eV) in r²SCAN+rVV10, 8% in RPBE, 5% in rev-vdW-DF2 and 2% in HSE06. Against four of tungsten's fluorides, which also lack spin–orbit coupling, r²SCAN+rVV10 overbound by a mean 7% (0.9 eV). Removal energies haven't been checked against measurements, and aren't etch rates. They can jump by several eV between coverages, with how well the hole heals. Of about 1,600 whose remaining atoms another calculation also reached, a fifth were over 10% lower with the rest in its lowest known form. RPBE's removal energies can be far below the others'. In one test each on Si, TiN and HfO₂, relaxing the slabs in RPBE at its own volume raised them by 1, 5 and 19% (up to 0.65 eV), which closed under a fifth of that difference. A second search, twice as hard and from another seed, ended over 0.05 eV a cell above or below the first in 3 of 78 plain overlayers, and in 33 of 76 rebuilt layers. Those 33 differed by a median 3% of the mean reaction energy (0.04 eV), and four by over 10%. On the same structures and one k-point, VASP differed from our DFT code by a mean 0.7% in both 173 reaction energies (0.01 eV) and 100 removal energies (0.03 eV). Lower structures can still have been missed. A rebuilt layer's shift of levels depends on the structure that its search ended in, which all the methods share. In 76 such layers a second search moved it by a mean 22% (0.24 eV) in r²SCAN+rVV10, and by up to 2 eV, with a change of sign. It moved 78 plain overlayers' shifts by a mean 4%, and seven of those by 0.05 to 0.5 eV.", "lowest_structure_in_r²SCAN+rVV10": "Back bonds broken in the cell: 20. Added atoms that lie beneath a neighbour: 4. The starting surface's adsorbed O counts among its own atoms, so an O's hop to another site also breaks back bonds. Atoms other than H, N, O, S and halogens that lie over 1.2 Å from the starting places that they best match: 2 Ru (up to 5.3 Å; 2 lifted by over 1.5 Å, and at most 3.3). New bonds among the surface's own atoms: 4 Ru–O.", "reaction_energies_eV (negative is downhill)": [{"reaction": "1/2 F₂(g) → F(surface)", "mean_from_the_starting_surface": {"r²SCAN+rVV10": -2.65, "RPBE": -2.1, "rev-vdW-DF2": -2.41}, "methods_on_its_sign": "they agree", "mean_from_12_to_16_in_the_cell": {"r²SCAN+rVV10": -2.16, "RPBE": -1.56, "rev-vdW-DF2": -1.93}}, {"reaction": "F(g) → F(surface)", "mean_from_the_starting_surface": {"r²SCAN+rVV10": -3.51, "RPBE": -3.08, "rev-vdW-DF2": -3.59}, "methods_on_its_sign": "they agree"}, {"reaction": "HF(g) → F(surface) + 1/2 H₂(g)", "mean_from_the_starting_surface": {"r²SCAN+rVV10": 0.16, "RPBE": 0.6, "rev-vdW-DF2": 0.3}, "methods_on_its_sign": "they agree"}], "taking_off_an_atom": {"about": "The energy to take one atom of the surface into the gas, alone or with ligands from within 5 Å. PET-MAD-S ranked up to 12 unlike atoms that have enough within that reach, mostly with only their own and the nearest others, and DFT relaxed what the easiest of those left behind. That had no further search, so each value is an upper bound on its reaction's energy in this cell. A lone atom was taken from a modified site. Bonds and moves are net changes, since a like atom can drop into the hole. Only these products were tried.", "from_this_surface": [{"leaves_as": "RuF₂(g)", "its_unpaired_electrons_in_r²SCAN+rVV10": 4, "energy_eV": {"r²SCAN+rVV10": 3.9, "RPBE": 2.57, "rev-vdW-DF2": 4.04}, "methods_on_the_sign": "they agree", "bonds_cut": {"Ru–Ru": 1, "Ru–O": 1, "Ru–F": 3}, "its_ligands": "It had 2 of its 2 ligands already.", "atoms_tried": 12, "largest_move_of_the_rest_Å": 0.3}, {"leaves_as": "RuO₂F₂(g)", "its_unpaired_electrons_in_r²SCAN+rVV10": 0, "energy_eV": {"r²SCAN+rVV10": 3.46, "RPBE": 0.65, "rev-vdW-DF2": 2.8}, "methods_on_the_sign": "they agree", "bonds_cut": {"Ru–O": 5, "Ru–Ru": 1, "Ru–F": 3}, "net_bonds_gained_by_the_rest": {"Ru–F": 1}, "its_ligands": "It had 3 of its 4 ligands, and took 1 from other atoms.", "atoms_tried": 12, "largest_move_of_the_rest_Å": 2.65}, {"leaves_as": "RuOF₄(g)", "its_unpaired_electrons_in_r²SCAN+rVV10": 0, "energy_eV": {"r²SCAN+rVV10": 2.88, "RPBE": 1.03, "rev-vdW-DF2": 2.32}, "methods_on_the_sign": "they agree", "bonds_cut": {"Ru–Ru": 1, "Ru–F": 4, "Ru–O": 2}, "net_bonds_gained_by_the_rest": {"Ru–Ru": 2, "Ru–F": 2}, "its_ligands": "It had 5 of its 5 ligands, but by the net change it left 1 of those behind, and took 1 from other atoms.", "atoms_tried": 12, "largest_move_of_the_rest_Å": 3.14}], "from_the_starting_surface": [{"leaves_as": "Ru(g)", "its_unpaired_electrons_in_r²SCAN+rVV10": 4, "energy_eV": {"r²SCAN+rVV10": 7.67, "RPBE": 6.69, "rev-vdW-DF2": 8.07}, "methods_on_the_sign": "they agree", "bonds_cut": {"Ru–Ru": 9}, "atoms_tried": 2, "largest_move_of_the_rest_Å": 0.06}]}, "the_modified_layer": {"about": "All in r²SCAN+rVV10, as means over each group. For the surface's own atoms, two numbers are the values before and after the modification. Bonds are judged by distance. A back bond joins two of the starting surface's atoms, other than H and terminal groups, and counts as broken once it's 25% longer or another atom has gone into it. ICOHP (more negative for a stronger covalent bond, and not a bond energy) and the bond order ICOBI come from our DFT code's own, still provisional projection, and compare only between bonds of the same elements. Bader's charges are left out where their basins are in doubt. Löwdin's depend on the projection, and show only trends.", "added_atoms": [{"atoms": "6 F, bonded to 1 Ru", "height_over_those_Å": 1.28, "Bader_charge_e": -0.51, "Löwdin_charge_e": -0.4, "F–Ru": {"length_Å": 1.852, "range_Å": [1.82, 1.9], "ICOHP_eV": -4.74, "ICOBI": 0.63}}, {"atoms": "4 F, bonded to 2 Ru, with at least one of those over 0.6 Å above it", "height_over_those_Å": 0.4, "Bader_charge_e": -0.62, "Löwdin_charge_e": -0.47, "F–Ru": {"length_Å": 2.031, "range_Å": [1.97, 2.07], "ICOHP_eV": -2.66, "ICOBI": 0.29}}, {"atoms": "4 F, bonded to 2 Ru", "height_over_those_Å": 1.4, "Bader_charge_e": -0.56, "Löwdin_charge_e": -0.43, "F–Ru": {"length_Å": 2.029, "range_Å": [2.0, 2.06], "ICOHP_eV": -2.58, "ICOBI": 0.31}}, {"atoms": "2 F, bonded to 3 Ru", "height_over_those_Å": 1.14, "Bader_charge_e": -0.62, "Löwdin_charge_e": -0.5, "F–Ru": {"length_Å": 2.239, "range_Å": [2.13, 2.57], "ICOHP_eV": -1.44, "ICOBI": 0.17}}], "lowest_and_highest_added_atom_over_the_starting_top_Å": [-1.18, 3.32], "mean_distance_to_the_nearest_like_added_atom_Å": {"F": 2.7}, "the_surface's_atoms": [{"atoms": "11 Ru, bonded to 1 F of the added atoms", "rise_Å": -0.04, "Bader_charge_e": [0.16, 0.46], "change_of_Löwdin_charge_e": 0.24, "back_bonds_an_atom": {"before": 9.9, "kept": 9.2, "broken": 0.7, "new": {"O": 0.1}}, "kept_back_bonds": {"to": "O, Ru", "length_Å": [2.632, 2.622], "ICOHP_eV": [-1.58, -1.6], "ICOBI": [0.337, 0.344]}}, {"atoms": "2 Ru, bonded to 2 F of the added atoms", "rise_Å": -0.02, "Bader_charge_e": [0.24, 0.61], "change_of_Löwdin_charge_e": 0.3, "back_bonds_an_atom": {"before": 10.0, "kept": 8.0, "broken": 2.0}, "kept_back_bonds": {"to": "O, Ru", "length_Å": [2.625, 2.622], "ICOHP_eV": [-1.6, -1.57], "ICOBI": [0.339, 0.356]}}, {"atoms": "1 Ru, bonded to 3 F of the added atoms", "rise_Å": -0.04, "Bader_charge_e": [0.24, 0.62], "change_of_Löwdin_charge_e": 0.33, "back_bonds_an_atom": {"before": 10.0, "kept": 7.0, "broken": 3.0}, "kept_back_bonds": {"to": "Ru", "length_Å": [2.642, 2.658], "ICOHP_eV": [-1.6, -1.54], "ICOBI": [0.361, 0.38]}}, {"atoms": "2 lifted Ru, bonded to 5 F of the added atoms", "rise_Å": 3.24, "Bader_charge_e": [0.11, 2.09], "change_of_Löwdin_charge_e": 1.48, "size_of_the_Hirshfeld_moment_μB": [0, 0.8], "back_bonds_an_atom": {"before": 9.5, "kept": 1.5, "broken": 8.0, "new": {"O": 0.5}}, "kept_back_bonds": {"to": "O, Ru", "length_Å": [2.466, 2.32], "ICOHP_eV": [-2.11, -2.41], "ICOBI": [0.355, 0.592]}}], "broken_back_bonds_in_the_cell": 20, "the_cell's_net_and_summed_absolute_moments_μB": {"after": [2.09, 2.6]}}, "levels_eV": {"work_function_before_and_after": {"r²SCAN+rVV10": [5.29, 7.96], "RPBE": [5.0, 7.49], "rev-vdW-DF2": [5.44, 7.82]}, "its_change": {"r²SCAN+rVV10": 2.67, "RPBE": 2.49, "rev-vdW-DF2": 2.38}}, "other_structures": {"others_that_r²SCAN+rVV10_relaxed_to_within_0.01_to_0.2_eV_a_cell": 1, "some_with_other_sites_or_bonds (which needn't be the next lowest)": [{"r²SCAN+rVV10_energy_above_this_one_eV_a_cell": 0.54, "added_atoms": "6 F bonded to 2 Ru; 5 F bonded to 1 Ru; 3 F bonded to 2 Ru, with at least one of those over 0.6 Å above it; 1 F bonded to 1 Ru, with at least one of those over 0.6 Å above it; 1 F bonded to 3 Ru. Broken bonds of the surface's own: 18. New ones: 1."}, {"r²SCAN+rVV10_energy_above_this_one_eV_a_cell": 0.7, "added_atoms": "5 F bonded to 1 Ru; 5 F bonded to 2 Ru; 5 F bonded to 2 Ru, with at least one of those over 0.6 Å above it; 1 F bonded to 3 Ru. Broken bonds of the surface's own: 18."}, {"r²SCAN+rVV10_energy_above_this_one_eV_a_cell": 1.44, "added_atoms": "6 F bonded to 1 Ru; 6 F bonded to 2 Ru; 3 F bonded to 2 Ru, with at least one of those over 0.6 Å above it; 1 F bonded to 3 Ru. Broken bonds of the surface's own: 18. New ones: 2."}]}, "structure": {"about": "Relaxed in r²SCAN+rVV10, in Cartesian Å, and without its 32 deepest atoms.", "cell": [[10.788, 0.0, 0.0], [-5.394, 9.343, 0.0], [0.0, 0.0, 27.0]], "added": ["F 0.13 0.04 12.82", "F 8.22 0.32 12.68", "F -1.11 2.47 12.65", "F 1.50 2.30 12.46", "F 3.86 7.26 12.41", "F 2.57 8.39 10.37", "F 5.36 7.85 10.34", "F 0.11 3.15 10.34", "F 1.44 0.73 10.31", "F 8.10 3.39 10.17", "F 2.86 3.15 10.14", "F 5.41 4.71 9.95", "F 0.01 5.87 9.88", "F -1.66 8.76 9.87", "F 5.30 1.67 9.59", "F 0.75 8.58 8.32"], "others": ["Ru 4.06 8.87 11.57", "Ru 0.09 1.59 11.56", "O 9.56 0.95 10.29", "O 2.70 6.10 9.42", "O -2.72 6.25 9.41", "Ru 2.77 7.80 8.39", "Ru -1.26 5.45 8.34", "Ru 1.28 5.38 8.33", "Ru -2.67 7.87 8.33", "Ru 4.04 0.71 8.33", "Ru 4.14 5.42 8.33", "Ru 6.67 5.41 8.33", "Ru 5.40 3.22 8.30", "Ru 9.47 0.77 8.30", "Ru 5.39 7.87 8.30", "Ru 0.05 3.14 8.28", "Ru 8.13 3.19 8.28", "Ru 1.39 0.78 8.28", "O 7.58 1.32 8.26", "Ru 2.71 3.08 8.26", "Ru 8.03 1.53 6.29", "Ru 1.29 8.55 6.26", "Ru 5.39 6.24 6.26", "Ru -2.70 6.23 6.26", "Ru 2.68 6.21 6.25", "Ru 4.03 8.55 6.25", "Ru -4.05 8.56 6.25", "Ru -1.34 3.90 6.25", "Ru 0.01 1.55 6.24", "Ru 6.73 3.90 6.24", "Ru 4.05 3.91 6.23", "Ru 1.36 3.89 6.23", "Ru 2.70 1.55 6.23", "Ru 5.38 1.54 6.23", "Ru -0.02 6.23 6.22", "Ru -1.35 8.56 6.21"]}, "run_times": ["r²SCAN+rVV10 relaxation of the starting surface in our DFT code, with other functionals' single points (68 atoms): 2,077 s on 16 vCPUs (AMD EPYC).", "r²SCAN+rVV10 relaxations of a gas in our DFT code, with other functionals' single points, 8 runs (1 to 6 atoms): 29 to 5,024 s each on 8 vCPUs (AMD EPYC, Intel Xeon).", "r²SCAN+rVV10 relaxations with the treatment undone, in our DFT code (68 atoms): 100 s on 32 vCPUs (AMD EPYC).", "r²SCAN+rVV10 relaxations of the surfaces that products leave behind, in our DFT code, with other functionals' single points, 2 runs (67 to 78 atoms): 899 to 3,937 s each on 32 vCPUs (AMD EPYC).", "basin hopping on the learned potentials PET-MAD-XS and PET-MAD-S (1.6), 3 runs (84 atoms): 1,671 to 2,670 s each on 16 vCPUs (AMD EPYC, Intel Xeon).", "random changes to structures, with no calculation: 5 s on 4 vCPUs (Intel Xeon).", "relaxations with a learned potential, and not DFT, 2 runs (84 atoms): 2 to 33 s each on one shared H100.", "r²SCAN+rVV10 relaxations of a coverage's candidates in our DFT code, with other functionals' single points, 4 runs (84 atoms): 2,611 to 25,104 s each on 32 vCPUs (AMD EPYC, AMD EPYC 9755, Intel Xeon).", "a look for atoms to remove, on the learned potential PET-MAD-S (1.6): 67 s on 32 vCPUs (AMD EPYC 9755)."]}